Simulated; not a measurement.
{"formula": "LaPd2Sn2", "space_group": "P4/nmm", "property": "plasma frequency and Fermi velocity", "method": {"name": "r²SCAN", "program": "The DFT code and BoltzTraP2 26.3.1", "known_error": "In our tests on 28 metals, its plasma frequencies missed the measured ones by 13% in the median and were mostly too high, most of all in the magnets Fe and FeSn, at 1.7 and 2.6 times the measured."}, "notes": ["BoltzTraP2 interpolated the bands from 228 irreducible k-points. The sums over the Fermi surface are at 300 K, without spin–orbit coupling. The plasma frequency is Drude's, unscreened. All electrons are taken to have one mean free path λ, which isn't calculated. Correlations that make electrons heavier are left out."], "caution": "The crystal's structure or ground state is in some doubt; see the notes after the results.", "structure": {"origin_choice": 2, "cell": {"a": 4.626, "c": 10.638}, "sites": [["La", "2c", 0.25, 0.25, 0.244], ["Pd", "2a", 0.75, 0.25, 0], ["Pd", "2c", 0.25, 0.25, 0.6289], ["Sn", "2b", 0.75, 0.25, 0.5], ["Sn", "2c", 0.25, 0.25, 0.875]], "relaxed_in": "r²SCAN", "starting_structure": "a calculated one from the Open Quantum Materials Database"}, "values": {"plasma_frequency_eV": 4.6, "rms_fermi_velocity_1e5_m_per_s": 5.83, "resistivity_times_mean_free_path_1e-16_ohm_m2": 14.3, "lowest_plasma_frequency_eV": 3.53, "highest_plasma_frequency_eV": 5.06, "resistivity_times_mean_free_path_along_best_axis_1e-16_ohm_m2": 11.9, "resistivity_times_mean_free_path_along_worst_axis_1e-16_ohm_m2": 23.7}, "ground_state": {"method": "r²SCAN", "program": "dft", "energy_above_hull_meV_per_atom": 0, "magnetic_order": "none"}, "notes_on_the_results": {"notes": ["The plasma frequency is 5.06 eV in the ab plane and 3.53 along c, with a root mean square of 4.60. On their own k-mesh, these sums have 0.54 states per eV and atom at the Fermi level.", "The resistivity times λ is 11.9 × 10⁻¹⁶ Ω m² in the ab plane and 23.7 along c, with a harmonic mean of 14.3.", "The remaining notes are on the crystal's structure and ground state.", "Learned potentials relaxed some other structures of this formula and put them higher, and DFT didn't calculate them, so one may still be lower."]}, "run_times": {"this_property": ["r²SCAN single point with band energies (10 atoms, 196 k-points, bands at 40 k-points): 18 s on 4 vCPUs (AMD EPYC).", "r²SCAN single point with band energies, 4 runs (10 atoms, 196 k-points): from 10 s (bands at 105 k-points) to 26 s (bands at 320 k-points) on 16 vCPUs (AMD EPYC), summing to 73 s.", "BoltzTraP2, band interpolation and Boltzmann transport, 3 runs (10 atoms, 7 bands): from 5 s (40 irreducible k-points) to 6 s (228 irreducible k-points) on 4 vCPUs (AMD EPYC), summing to 17 s.", "Together these used 22 vCPU-minutes."]}}